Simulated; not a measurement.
{"formula": "LiCu3TiS4", "space_group": "P-43m", "property": "relaxed structure and ground state", "method": {"name": "vdW-DF2", "program": "VASP 6.6.1", "in_general": "The crystal is relaxed with density functional theory in VASP, a plane-wave PAW code, using vdW-DF2, a nonlocal van der Waals functional, with spin. DFT starts from a learned potential's guess (PET-MAD or PET-OMat) where that lies near the starting structure, and from the starting structure too where the guess goes far. A few collinear magnetic orders are tried wherever a moment survives, and the relaxation keeps the starting symmetry unless such an order lowers it. All this is at 0 K, for perfectly ordered crystals, without zero-point energy, spin–orbit coupling or a Hubbard U. VASP gives the energies, forces and stresses, and our own optimiser moves the atoms and the cell, with the stress corrected for the finite cutoff."}, "values": {"volume_Å3_per_atom": 20.1, "density_g_per_cm3": 3.43, "formation_energy_eV_per_atom": -0.944, "band_gap_eV": 1.44, "least_direct_gap_eV": 1.78, "magnetic_order": "none"}, "structure": {"cell": {"a": 5.656}, "sites": [["Li", "1a", 0, 0, 0], ["Cu", "3c", 0, 0.5, 0.5], ["Ti", "1b", 0.5, 0.5, 0.5], ["S", "4e", 0.2613, 0.2613, 0.2613]], "relaxed_in": "vdW-DF2", "starting_structure": "a calculated one, made by putting other elements into a structure from the Materials Project or the Crystallography Open Database and relaxing it with the learned potential PET-OMat", "before_relaxation": {"space_group": "P-43m", "cell": {"a": 5.496}, "sites": [["Li", "1a", 0, 0, 0], ["Cu", "3c", 0, 0.5, 0.5], ["Ti", "1b", 0.5, 0.5, 0.5], ["S", "4e", 0.2599, 0.2599, 0.2599]]}}, "notes_on_the_results": {"notes": ["Relaxed LiCu₃TiS₄: space group P-43m, 9 atoms in the primitive cell, 20.10 Å³ per atom, 3.43 g/cm³", "Neighbours: Li has 4 S at 2.56 Å [LiS₄ tetrahedron]. Cu has 4 S at 2.41 Å and 2 Ti at 2.83 Å [CuS₄ tetrahedron, angles 105 to 112°]. Ti has 4 S at 2.34 Å and 6 Cu at 2.83 Å [TiS₄ tetrahedron]. S has 1 Ti at 2.34 Å, 3 Cu at 2.41 Å and 1 Li at 2.56 Å. The shortest Li–Cu distance is 4.00 Å and Cu–Cu 4.00 Å.", "Formation energy: −0.944 eV per atom, from bcc Li (space group Im-3m), fcc Cu (space group Fm-3m), hcp Ti (space group P6_3/mmc) and orthorhombic S₈ (space group Fddd).", "Magnetism: no moments survive from a start with parallel spins.", "Band gap (vdW-DF2): 1.44 eV, indirect, from R to X. The least direct gap is 1.78 eV, at a point near k = (0.5, 0.5, 0.3). Here k is in the reciprocal axes of the conventional cell."]}, "run_times": {"this_calculation": ["The learned potential PET-MAD, first guess at the structure, which DFT may not use (9 atoms): 12 s on 4 vCPUs (AMD EPYC).", "VASP, vdW-DF2 single point, 2 runs (9 atoms): 29 s (108 k-points) and 35 s (32 k-points, spin-polarised, light settings) on 16 vCPUs (AMD EPYC).", "The learned potential PET-OMat, finite-difference Hessian to precondition DFT's relaxation (9 atoms): 12 s on 4 vCPUs (AMD EPYC).", "VASP, vdW-DF2 relaxation (9 atoms, 32 k-points, 3 steps): 84 s on 16 vCPUs (AMD EPYC).", "VASP, vdW-DF2 single point with band energies (9 atoms, 54 k-points, bands at 71 k-points): 93 s on 16 vCPUs (AMD EPYC).", "Together these used 66 vCPU-minutes."]}}